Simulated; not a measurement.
{"formula": "BaAgP", "space_group": "P-6m2", "property": "band gap", "method": {"name": "HSE06, without phonons or spin–orbit coupling, but for the values that name the coupling", "program": "dft", "known_error": "In our tests on 80 compounds of Cu or Ag, HSE06 missed the measured gap by 0.35 eV on average, and was usually too narrow."}, "notes": ["HSE06's band edges were sought on its k-mesh, at points where the ground state's bands lie at or near their edges, and where its own levels pointed to a narrower gap. So a place that symmetry doesn't fix is usually taken from those bands, and is only rough.", "Coordinates of k are in the reciprocal axes of the conventional cell."], "values": {"band_gap_eV": 0.68, "gap_type": "indirect", "valence_top_at": "A", "conduction_bottom_at": "near k = (0.39, 0, 0.5)", "least_direct_gap_eV": 1.43, "least_direct_gap_at": "Γ", "band_gap_with_spin_orbit_eV": 0.65}, "structure": {"cell": {"a": 4.443, "c": 4.52}, "sites": [["Ba", "1a", 0, 0, 0], ["Ag", "1d", "1/3", "2/3", 0.5], ["P", "1f", "2/3", "1/3", 0.5]], "relaxed_in": "r²SCAN+rVV10", "starting_structure": "a calculated one from the Alexandria database"}, "ground_state": {"method": "r²SCAN+rVV10", "program": "dft", "energy_above_hull_meV_per_atom": 21, "band_gap_eV": 0.32, "magnetic_order": "none"}, "notes_on_the_results": {"notes": ["The gap with spin–orbit coupling is HSE06's, less the 0.03 eV that the coupling takes from the gap in r²SCAN on this structure.", "The remaining notes are on the crystal's structure and ground state.", "The crystal lies 21 meV per atom above another structure of this formula, a measured one (COD 7209317) in space group P6_3/mmc."]}, "run_times": {"this_property": ["HSE06 single point with band energies (3 atoms, 6×6×6 k-mesh, bands at 1 k-point): 12 s on 16 vCPUs (AMD EPYC).", "r²SCAN single point, 2 runs (3 atoms): 4 s (5×5×5 k-mesh) and 7 s (648 k-points) on 4 vCPUs (AMD EPYC).", "r²SCAN single point with band energies, 3 runs (3 atoms, 7×7×7 k-mesh): from 5 s (bands at 16 k-points) to 7 s (bands at 134 k-points) on 4 vCPUs (AMD EPYC), summing to 17 s.", "r²SCAN+SOC single point with band energies (3 atoms, 6×6×6 k-mesh, with a search for the band edges over many further k-points): 19 s on 4 vCPUs (AMD EPYC).", "Together these used 6.3 vCPU-minutes.", "Of these, the runs added for a study of the band edges with spin–orbit coupling (methods run: r²SCAN, r²SCAN+SOC) used 3.1 vCPU-minutes.", "A calculation may also rest on runs that weren't added for it."]}}